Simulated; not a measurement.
{"stack_from_the_bottom_up": "Cu(111) | 4 atomic planes of Ti(0001) | Ru(0001)", "subject": "The electrical resistance and the adhesion of a thin crystalline layer between two conductors, as at the floor of a via in a chip's wiring.", "series": ["Cu(111) | 4 atomic planes of Ti(0001) | another conductor (what changes is that conductor, and with it the match of the lattices)", "Ru(0001) | 4 atomic planes of Ti(0001) | another conductor (what changes is that conductor, and with it the match of the lattices)", "Liners between Cu(111) and Ru(0001) (what changes is the liner, which is one sheet, a film of about 1 nm, or a few such films)"], "method": {"structure": "Plane-wave PAW r²SCAN in our DFT code, at 0 K, with a smooth cutoff centred on 450 eV and no spin–orbit coupling. The slab has 227 atoms and 102 Å², with vacuum beyond it and a dipole correction. Its crystals share one plane lattice, at which each bulk was relaxed along the normal. Each lead's outer planes keep that bulk's spacing, and the upper ones move as one block. The rest was relaxed with 8 k-points in the plane and 0.2 eV of Gaussian smearing, without spin.", "search": "The learned potentials PET-MAD-XS and PET-MAD proposed forms, in 360 relaxations and short anneals. Those varied each crystal's translation and twin, and the number of each lead's atoms at its face (by whole formula units), which come from or go to its bulk. 2 of 2 independent searches ended within 0.01 J/m² of PET-MAD's lowest. r²SCAN relaxed 6 forms, and the lowest that kept both leads' crystals whole is given. The faces, their terminations and orientation, and the repeat were chosen, and not searched. The interfaces were kept sharp, so mixing and reaction weren't tried.", "resistance": "Landauer transmission at zero bias between two semi-infinite perfect crystals, from plane-wave PAW DFT in our DFT code, in r²SCAN, PBEsol and LAK (the meta-GGA of Lebeda, Aschebrock and Kümmel), all on one structure. The junction's potential comes from a slab of 418 atoms, with about 15 Å or more of each crystal, k-points that span 38 Å or more, a Gaussian smearing of 0.1 eV and no search for lower electronic states. Each crystal's potential comes from a bulk run of its own. The plane waves fade out smoothly around 450 eV in r²SCAN, 360 eV in PBEsol and 570 eV in LAK. The conductance per area, G, is averaged over the electrons' energies at 300 K, with the atoms at rest, and is summed over 52 inequivalent k-points in r²SCAN, on a fixed mesh of 10×10. With G₁ and G₂ the perfect crystals' ballistic conductances, the specific resistance is 1/G − (1/G₁ + 1/G₂)/2, a formula that takes the arriving electrons' directions to be randomised. 1 fΩ m² is 10⁻¹⁵ Ω m².", "adhesion": "The work of adhesion parts two materials. A bare lead is left with a perfect, pure face, for which any atoms come from or go to its bulk, and a film stays on its other side. Each half keeps the stack's plane lattice, and was shaken and relaxed by r²SCAN, with no search for reconstructions. The energies are single points with 16 k-points and 0.15 eV of smearing, extrapolated to none, each with a search for lower electronic states, which tries other magnetic orders in r²SCAN only. PBEsol and RPBE use r²SCAN's structures, scaled evenly to their own mean volume of the two leads."}, "checks_and_errors": {"resistance": "This method missed its lab check. On sharp joins of 27 pairs of elemental metals, the main method differed from the resistances measured in cold, mostly sputtered multilayers by a factor of 1.8 on average, with 16 too high, and several off by over threefold. A magnet counted by a quarter of the sum of its two spins' resistances. Without the 4 pairs that mix most in those samples the mean factor was 1.6. Where two pairs' measurements differ by over 75%, it ordered them rightly 83% of the time. Through a layer of h-BN it was many orders of magnitude under the one measurement, whose transferred sheet may not have been in clean contact. We found no usable measurement for a conducting liner, a residue or a compound's join. As a second code, SIESTA with TBtrans repeated 88 of our smaller junctions in PBEsol, on the same structures and by the same formula. Of those, 53 had a liner or residue, and 81 were drawn at random. It gave no result on 2 more. It hadn't finished 2 more. Our DFT code's whole resistance differed from SIESTA's by a median 1.9%, and by at most 17%.", "adhesion": "Works of adhesion missed our lab check, on 12 similar pairs, nearly all with Cu. Clean cells at 0 K differed from the measurements, most of which were made hot, by 99% of their size on average (10 too high).", "our_tests_of_these_stacks": "In 12 stacks, longer leads with refined k-points moved the resistance by under 4%, but by 9% through graphene. In eight, denser k-points moved the work by under 1%. Relaxing 4 Å more of each lead moved the work by up to 3%, and the resistance by up to 4% in six joins and by 5, 9 and 21% through three crystalline films. In 11 such stacks drawn at random, a search of twice the effort from another seed found a form over 0.01 J/m² lower once, by 0.08 J/m². The match matters more: Mo(001) | TiN(001) | Mo(001) had about three times the resistance and twice the adhesion with Mo[100] along TiN[110], atom for atom, as with their cube axes aligned, at 8:9 cells.", "limits": "The film has no vacancies or grain boundaries, and its atoms are at rest, so it lacks a real film's own resistivity, and its resistance needn't rise with its thickness. A real liner is often amorphous, off its formula or oxidised. A small repeat has no widely spaced misfit dislocations, and fixes the crystals' orientation and strain."}, "layers_in_r²SCAN": {"lower Cu": {"crystal": "fcc", "surface_cells": 19, "principal_strains_in_the_plane_percent": [-1.6, -1.6], "strain_along_the_normal_percent": 1.2}, "Ti": {"crystal": "hcp", "surface_cells": 13, "principal_strains_in_the_plane_percent": [2.4, 2.4], "height_from_its_lowest_atom_to_its_highest_A": 6.89, "mean_and_largest_distance_of_an_atom_from_its_crystal's_site_A": [0.06, 0.19], "least_angle_between_its_closest_rows_and_those_of_the_crystal_below_deg": 10}, "upper Ru": {"crystal": "hcp", "surface_cells": 16, "principal_strains_in_the_plane_percent": [0.2, 0.2], "strain_along_the_normal_percent": -0.1, "least_angle_between_its_closest_rows_and_those_of_the_crystal_below_deg": 14}, "atoms_added_to_the_lower_and_the_upper_lead's_perfect_face": [0, 0]}, "resistance": {"by_method": {"r²SCAN": {"specific_resistance_fOhm_m2": 4.1, "conductance_per_fOhm_m2": 0.2061, "perfect_crystal's_ballistic_conductance_per_fOhm_m2": {"lower Cu": 1.12, "upper Ru": 1.66}, "percent_of_channels_reflected": {"lower Cu": 81.6, "upper Ru": 87.6}, "percent_that_must_reflect_for_want_of_a_channel_at_the_same_wavevector_of_this_cell": {"lower Cu": 0.0, "upper Ru": 32.0}, "change_in_the_resistance_on_every_other_k_point_percent": -1.5}, "PBEsol": {"specific_resistance_fOhm_m2": 3.61, "conductance_per_fOhm_m2": 0.2293, "perfect_crystal's_ballistic_conductance_per_fOhm_m2": {"lower Cu": 1.12, "upper Ru": 1.65}, "percent_of_channels_reflected": {"lower Cu": 79.5, "upper Ru": 86.1}, "percent_that_must_reflect_for_want_of_a_channel_at_the_same_wavevector_of_this_cell": {"lower Cu": 0.0, "upper Ru": 32.0}, "change_in_the_resistance_on_every_other_k_point_percent": -0.5}, "LAK": {"specific_resistance_fOhm_m2": 4.6, "conductance_per_fOhm_m2": 0.1872, "perfect_crystal's_ballistic_conductance_per_fOhm_m2": {"lower Cu": 1.12, "upper Ru": 1.66}, "percent_of_channels_reflected": {"lower Cu": 83.3, "upper Ru": 88.7}, "percent_that_must_reflect_for_want_of_a_channel_at_the_same_wavevector_of_this_cell": {"lower Cu": 0.0, "upper Ru": 33.0}, "change_in_the_resistance_on_every_other_k_point_percent": -3.2}}, "range_across_methods_as_percent_of_their_mean": 24.0, "what_it_adds_to_a_via_of_10_by_10_nm_in_r²SCAN_ohm": 41.0}, "adhesion": {"lower Cu | Ti": {"work_of_adhesion_J_m2": {"r²SCAN": 3.33, "PBEsol": 3.61, "RPBE": 2.73}, "work_functions_of_the_parted_faces_in_r²SCAN_eV": {"lower half": 4.93, "upper half": 3.96}}, "Ti | upper Ru": {"work_of_adhesion_J_m2": {"r²SCAN": 5.04, "PBEsol": 5.33, "RPBE": 4.38}, "work_functions_of_the_parted_faces_in_r²SCAN_eV": {"lower half": 3.94, "upper half": 4.95}}}, "with_copper_for_comparison": {"Cu(111) | 4 atomic planes of Ti(0001) | Cu(111)": {"specific_resistance_fOhm_m2": {"r²SCAN": 4.98, "PBEsol": 4.11, "LAK": 5.56}, "work_of_adhesion_J_m2": {"r²SCAN": 3.36, "PBEsol": 3.64, "RPBE": 2.73}}}, "bonds_and_charges_in_r²SCAN": {"lower Cu | Ti": {"spacing_of_the_two_first_layers_A": 2.25, "their_ranges_of_heights_A": [0.32, 0.08], "pairs_of_the_two_materials": {"Cu-Ti": {"shortest_A": 2.46, "within_3.32_A": {"per_nm2": 47.2, "mean_A": 2.81}}}, "atoms_at_the_interface": {"lower Cu": {"Cu": {"atoms": 19}}, "Ti": {"Ti": {"atoms": 13}}}}, "Ti | upper Ru": {"spacing_of_the_two_first_layers_A": 2.13, "their_ranges_of_heights_A": [0.1, 0.11], "pairs_of_the_two_materials": {"Ti-Ru": {"shortest_A": 2.31, "within_3.48_A": {"per_nm2": 47.2, "mean_A": 2.82}}}, "atoms_at_the_interface": {"Ti": {"Ti": {"atoms": 13}}, "upper Ru": {"Ru": {"atoms": 16}}}}, "the leads' deeper relaxed planes": {"lower Cu": {"Cu": {"atoms": 38}}, "upper Ru": {"Ru": {"atoms": 32}}}}, "notes": ["r²SCAN found moments of up to 1.3 μB in the upper half of cut 1 and 1.4 μB in the lower half of cut 2, counting the slab's far faces.", "PBEsol found moments of up to 0.6 μB in the upper half of cut 1 and 0.5 μB in the lower half of cut 2, counting the slab's far faces.", "RPBE found moments of up to 1.1 μB in the upper half of cut 1 and 1.1 μB in the lower half of cut 2, counting the slab's far faces."], "structure": {"about": "The relaxed slab. Its first 38 atoms and its next 32 are perfect crystal, which the lower and the upper lead continue.", "cell_A": [[10.8416, 0.0, 0.0], [-5.4208, 9.3891, 0.0], [0.0, 0.0, 42.0]], "atoms_A": [["Cu", 0.285, 8.73, 8.588], ["Cu", 2.282, 7.248, 8.588], ["Cu", 4.28, 5.765, 8.588], ["Cu", 6.277, 4.283, 8.588], ["Cu", 8.274, 2.8, 8.588], ["Cu", -0.571, 1.318, 8.588], ["Cu", -3.994, 9.224, 8.588], ["Cu", -1.997, 7.742, 8.588], ["Cu", 0.0, 6.259, 8.588], ["Cu", 1.997, 4.777, 8.588], ["Cu", 3.994, 3.294, 8.588], ["Cu", 5.991, 1.812, 8.588], ["Cu", 7.989, 0.329, 8.588], ["Cu", 4.565, 8.236, 8.588], ["Cu", 6.562, 6.754, 8.588], ["Cu", -2.282, 5.271, 8.588], ["Cu", -0.285, 3.789, 8.588], ["Cu", 1.712, 2.306, 8.588], ["Cu", 3.709, 0.824, 8.588], ["Cu", 1.712, 8.565, 6.5], ["Cu", 3.709, 7.083, 6.5], ["Cu", 5.706, 5.6, 6.5], ["Cu", 7.703, 4.118, 6.5], ["Cu", -1.141, 2.636, 6.5], ["Cu", 0.856, 1.153, 6.5], ["Cu", -2.568, 9.06, 6.5], ["Cu", -0.571, 7.577, 6.5], ["Cu", 1.427, 6.095, 6.5], ["Cu", 3.424, 4.612, 6.5], ["Cu", 5.421, 3.13, 6.5], ["Cu", 7.418, 1.647, 6.5], ["Cu", 9.415, 0.165, 6.5], ["Cu", 5.991, 8.071, 6.5], ["Cu", -2.853, 6.589, 6.5], ["Cu", -0.856, 5.106, 6.5], ["Cu", 1.141, 3.624, 6.5], ["Cu", 3.138, 2.141, 6.5], ["Cu", 5.135, 0.659, 6.5], ["Ru", 5.739, 1.9, 32.462], ["Ru", 3.029, 1.9, 32.462], ["Ru", 0.318, 1.9, 32.462], ["Ru", 8.449, 1.9, 32.462], ["Ru", 7.094, 4.248, 32.462], ["Ru", 4.384, 4.248, 32.462], ["Ru", 1.673, 4.248, 32.462], ["Ru", -1.037, 4.248, 32.462], ["Ru", -2.392, 6.595, 32.462], ["Ru", 5.739, 6.595, 32.462], ["Ru", 3.029, 6.595, 32.462], ["Ru", 0.318, 6.595, 32.462], ["Ru", -1.037, 8.942, 32.462], ["Ru", -3.747, 8.942, 32.462], ["Ru", 4.384, 8.942, 32.462], ["Ru", 1.673, 8.942, 32.462], ["Ru", 4.384, 1.118, 34.59], ["Ru", 1.673, 1.118, 34.59], ["Ru", 9.805, 1.118, 34.59], ["Ru", 7.094, 1.118, 34.59], ["Ru", 5.739, 3.465, 34.59], ["Ru", 3.029, 3.465, 34.59], ["Ru", 0.318, 3.465, 34.59], ["Ru", 8.449, 3.465, 34.59], ["Ru", 7.094, 5.813, 34.59], ["Ru", 4.384, 5.813, 34.59], ["Ru", 1.673, 5.813, 34.59], ["Ru", -1.037, 5.813, 34.59], ["Ru", -2.392, 8.16, 34.59], ["Ru", 5.739, 8.16, 34.59], ["Ru", 3.029, 8.16, 34.59], ["Ru", 0.318, 8.16, 34.59], ["Cu", -4.136, 9.292, 14.884], ["Cu", -2.059, 7.816, 14.932], ["Cu", 0.093, 6.154, 14.921], ["Cu", 2.159, 4.675, 14.861], ["Cu", 4.177, 3.332, 14.904], ["Cu", 6.048, 1.776, 14.947], ["Cu", 7.906, 0.184, 14.866], ["Cu", 4.471, 8.202, 14.674], ["Cu", 6.531, 6.895, 14.756], ["Cu", -2.233, 5.379, 14.93], ["Cu", -0.258, 3.734, 14.966], ["Cu", 1.728, 2.289, 14.924], ["Cu", 3.72, 0.854, 14.982], ["Cu", 0.271, 8.597, 14.951], ["Cu", 2.337, 7.084, 14.762], ["Cu", 4.385, 5.784, 14.659], ["Cu", 6.382, 4.433, 14.859], ["Cu", 8.247, 2.837, 14.94], ["Cu", -0.727, 1.271, 14.905], ["Cu", -2.57, 9.079, 12.804], ["Cu", -0.57, 7.557, 12.806], ["Cu", 1.428, 6.052, 12.725], ["Cu", 3.451, 4.585, 12.701], ["Cu", 5.465, 3.129, 12.777], ["Cu", 7.427, 1.644, 12.796], ["Cu", 9.394, 0.181, 12.704], ["Cu", 5.993, 8.102, 12.673], ["Cu", -2.827, 6.602, 12.756], ["Cu", -0.841, 5.091, 12.808], ["Cu", 1.148, 3.609, 12.793], ["Cu", 3.16, 2.143, 12.812], ["Cu", 5.145, 0.646, 12.83], ["Cu", 1.698, 8.536, 12.742], ["Cu", 3.706, 7.067, 12.623], ["Cu", 5.756, 5.607, 12.659], ["Cu", 7.739, 4.126, 12.78], ["Cu", -1.14, 2.641, 12.807], ["Cu", 0.843, 1.172, 12.776], ["Cu", -1.135, 8.893, 10.699], ["Cu", 0.854, 7.406, 10.665], ["Cu", 2.847, 5.911, 10.628], ["Cu", 4.857, 4.435, 10.645], ["Cu", 6.852, 2.968, 10.679], ["Cu", 8.837, 1.496, 10.669], ["Cu", -0.002, 0.009, 10.644], ["Cu", -3.406, 7.908, 10.661], ["Cu", -1.41, 6.419, 10.68], ["Cu", 0.568, 4.925, 10.67], ["Cu", 2.563, 3.438, 10.671], ["Cu", 4.567, 1.97, 10.696], ["Cu", 6.557, 0.5, 10.686], ["Cu", 3.128, 8.408, 10.634], ["Cu", 5.145, 6.918, 10.617], ["Cu", 7.156, 5.434, 10.648], ["Cu", -1.705, 3.952, 10.683], ["Cu", 0.28, 2.466, 10.681], ["Cu", 2.284, 0.983, 10.689], ["Ti", -1.79, 4.101, 17.15], ["Ti", 1.082, 4.841, 17.139], ["Ti", 4.016, 5.513, 17.076], ["Ti", 6.992, 6.249, 17.104], ["Ti", -0.964, 7.011, 17.14], ["Ti", 1.906, 7.76, 17.11], ["Ti", 4.91, 8.489, 17.081], ["Ti", -3.005, 9.176, 17.142], ["Ti", 5.283, 0.506, 17.154], ["Ti", 8.221, 1.244, 17.133], ["Ti", 0.314, 1.957, 17.144], ["Ti", 3.191, 2.641, 17.135], ["Ti", 6.118, 3.344, 17.122], ["Ti", 7.788, 2.904, 19.336], ["Ti", -0.126, 3.619, 19.358], ["Ti", 2.791, 4.356, 19.314], ["Ti", 5.706, 5.075, 19.298], ["Ti", -2.212, 5.806, 19.335], ["Ti", 0.708, 6.525, 19.343], ["Ti", 3.627, 7.241, 19.274], ["Ti", -4.304, 7.961, 19.305], ["Ti", -1.375, 8.682, 19.358], ["Ti", 6.965, 0.024, 19.341], ["Ti", 9.889, 0.734, 19.337], ["Ti", 1.956, 1.463, 19.356], ["Ti", 4.869, 2.186, 19.339], ["Ti", -1.833, 4.149, 21.639], ["Ti", 1.117, 4.818, 21.658], ["Ti", 4.015, 5.549, 21.615], ["Ti", 6.96, 6.304, 21.624], ["Ti", -0.972, 7.0, 21.683], ["Ti", 1.974, 7.712, 21.663], ["Ti", 4.861, 8.385, 21.627], ["Ti", -3.061, 9.177, 21.657], ["Ti", 5.298, 0.513, 21.673], ["Ti", 8.228, 1.225, 21.657], ["Ti", 0.284, 1.943, 21.68], ["Ti", 3.256, 2.688, 21.64], ["Ti", 6.147, 3.382, 21.628], ["Ti", 7.788, 2.811, 23.922], ["Ti", -0.302, 3.691, 23.935], ["Ti", 2.7, 4.401, 23.928], ["Ti", 5.703, 5.073, 23.872], ["Ti", -2.287, 5.849, 23.969], ["Ti", 0.649, 6.544, 23.958], ["Ti", 3.621, 7.132, 23.958], ["Ti", -4.195, 8.01, 23.927], ["Ti", -1.326, 8.735, 23.959], ["Ti", 1.548, 9.33, 23.95], ["Ti", 9.918, 0.555, 23.93], ["Ti", 2.076, 1.599, 23.929], ["Ti", 4.968, 2.225, 23.962], ["Ru", 4.327, 1.072, 26.028], ["Ru", 1.606, 1.035, 26.122], ["Ru", 9.779, 1.221, 26.137], ["Ru", 7.067, 1.189, 26.042], ["Ru", 5.741, 3.5, 26.056], ["Ru", 3.072, 3.413, 26.067], ["Ru", 0.429, 3.432, 26.115], ["Ru", 8.48, 3.524, 26.073], ["Ru", 7.064, 5.797, 26.045], ["Ru", 4.405, 5.799, 26.05], ["Ru", 1.738, 5.814, 26.041], ["Ru", -0.966, 5.789, 26.036], ["Ru", -2.431, 8.098, 26.052], ["Ru", 5.664, 8.154, 26.07], ["Ru", 3.007, 8.244, 26.031], ["Ru", 0.313, 8.165, 26.074], ["Ru", 5.716, 1.897, 28.209], ["Ru", 3.021, 1.879, 28.235], ["Ru", 0.32, 1.899, 28.26], ["Ru", 8.43, 1.915, 28.248], ["Ru", 7.098, 4.248, 28.223], ["Ru", 4.383, 4.247, 28.22], ["Ru", 1.696, 4.259, 28.24], ["Ru", -1.013, 4.251, 28.237], ["Ru", -2.378, 6.575, 28.212], ["Ru", 5.737, 6.596, 28.222], ["Ru", 3.034, 6.618, 28.209], ["Ru", 0.335, 6.596, 28.205], ["Ru", -1.047, 8.926, 28.208], ["Ru", -3.751, 8.914, 28.246], ["Ru", 4.368, 8.958, 28.239], ["Ru", 1.662, 8.959, 28.21], ["Ru", 4.384, 1.111, 30.33], ["Ru", 1.676, 1.107, 30.347], ["Ru", 9.796, 1.122, 30.349], ["Ru", 7.082, 1.123, 30.335], ["Ru", 5.737, 3.464, 30.332], ["Ru", 3.037, 3.462, 30.336], ["Ru", 0.328, 3.472, 30.346], ["Ru", 8.45, 3.475, 30.338], ["Ru", 7.096, 5.813, 30.333], ["Ru", 4.382, 5.815, 30.332], ["Ru", 1.682, 5.82, 30.334], ["Ru", -1.029, 5.817, 30.331], ["Ru", -2.39, 8.148, 30.335], ["Ru", 5.73, 8.154, 30.338], ["Ru", 3.019, 8.164, 30.33], ["Ru", 0.317, 8.161, 30.335]]}, "run_times": ["r²SCAN relaxation of a bulk crystal, in our DFT code, 3 runs (1 to 2 atoms): 5 to 7 s each on 8 vCPUs (AMD EPYC).", "r²SCAN relaxation of the bulk crystals on their common plane lattice, in our DFT code (1 atoms): 61 s on 16 vCPUs (Intel Xeon).", "search for the stack's forms with the learned potentials PET-MAD-XS and PET-MAD, 2 runs (227 atoms): 1,056 to 1,059 s each on 16 vCPUs (AMD EPYC).", "r²SCAN relaxation of the stack, in our DFT code, 6 runs (224 to 227 atoms): 1,078 to 2,663 s each on 32 vCPUs (AMD EPYC, AMD EPYC 9755, Intel Xeon).", "r²SCAN single point of a strained bulk crystal, in our DFT code (1 atoms): 32 s on 16 vCPUs (Intel Xeon).", "r²SCAN single point, in our DFT code, 5 runs (132 to 227 atoms): 173 to 297 s each on one H100.", "r²SCAN relaxation of one of the parted halves, in our DFT code, 2 runs (80 to 95 atoms): 152 to 221 s each on 16 vCPUs (AMD EPYC, Intel Xeon).", "r²SCAN single point, in our DFT code, 2 runs (80 to 95 atoms): 1,570 to 2,124 s each on 16 vCPUs (AMD EPYC, Intel Xeon).", "PBEsol relaxation of a bulk crystal, in our DFT code, 2 runs (1 to 2 atoms): 5 to 10 s each on 8 vCPUs (AMD EPYC).", "PBEsol single point, in our DFT code, 2 runs (80 to 95 atoms): 661 to 979 s each on 16 vCPUs (AMD EPYC).", "RPBE relaxation of a bulk crystal, in our DFT code, 2 runs (1 to 2 atoms): 5 to 7 s each on 8 vCPUs (AMD EPYC).", "RPBE single point, in our DFT code, 2 runs (80 to 95 atoms): 781 to 929 s each on 16 vCPUs (AMD EPYC).", "r²SCAN relaxation of one of the parted halves, in our DFT code, 4 runs (132 to 147 atoms): 33 to 51 s each on one H100.", "PBEsol single point, in our DFT code, 3 runs (132 to 227 atoms): 54 to 89 s each on one H100.", "RPBE single point, in our DFT code, 3 runs (132 to 227 atoms): 39 to 94 s each on one H100.", "r²SCAN transmission in our DFT code (418 atoms): 312 s on one H100.", "PBEsol transmission in our DFT code (418 atoms): 257 s on one H100.", "LAK transmission in our DFT code (418 atoms): 376 s on one H100."]}